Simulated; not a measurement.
{"formula": "Y4PtAsSe2", "space_group": "P2/m", "property": "electric field gradients and quadrupole couplings", "method": {"name": "r²SCAN", "program": "dft", "known_error": "In our tests on 74 crystals, 83 quadrupole couplings of various elements lay typically 10% from the measured ones, and within 25% four times in five, though small ones can be far off."}, "notes": ["The gradients are for atoms at rest. Vzz is the tensor's principal value of largest size. A coupling is the size of eQVzz/h, for the isotope's tabulated quadrupole moment Q (Stone, IAEA, INDC(NDS)-0833, 2021). A site's number counts its element's sites in the structure's order.", "Spin–orbit coupling is left out, which can move the gradients at and beside Pt. In our tests it moved some heavy elements' by next to nothing, and Bi's in Bi₂Se₃ by over half."], "caution": "Some of these results are doubtful; see the notes after them.", "structure": {"cell": {"a": 7.092, "b": 4.061, "c": 7.216, "beta": 109.24}, "sites": [["Y", "2m", 0.2515, 0, 0.7612], ["Y", "2n", 0.237, 0.5, 0.2327], ["Pt", "1a", 0, 0, 0], ["As", "1e", 0.5, 0.5, 0], ["Se", "1f", 0, 0.5, 0.5], ["Se", "1g", 0.5, 0, 0.5]], "relaxed_in": "r²SCAN", "starting_structure": "a calculated one from the Alexandria database"}, "values": {"sites": {"Y1": {"Vzz_1e21_V_per_m2": -0.8, "asymmetry": 0.27}, "Y2": {"Vzz_1e21_V_per_m2": 0.94, "asymmetry": 0.33}, "Pt": {"Vzz_1e21_V_per_m2": null}, "As": {"Vzz_1e21_V_per_m2": -1.22, "asymmetry": 0.91, "Vzz_axis": "along b", "isotope": "75As", "quadrupole_coupling_size_MHz": 9.19, "highest_NQR_line_MHz": 5.18}, "Se1": {"Vzz_1e21_V_per_m2": -2.16, "asymmetry": 0.45}, "Se2": {"Vzz_1e21_V_per_m2": 0.97, "asymmetry": 0.29}}}, "ground_state": {"method": "r²SCAN", "program": "dft", "energy_above_hull_meV_per_atom": 60, "magnetic_order": "none"}, "notes_on_the_results": {"notes": ["In 10²¹ V/m², Vzz comes out as −19.2 (asymmetry 0.25) at Pt. That isn't given as a value, since it's what is left of large parts that cancel, on which our codes have disagreed.", "By Löwdin's projections, As's p orbital along the axis of Vzz holds 1.37 electrons, and the two across it 1.37 each on average. These counts move charge from anions to cations, so they compare only between sites with like neighbours, and to about 0.03 electron. In our tests an imbalance of under 0.2 electron followed the gradient poorly.", "At Y1, Y2, Se1 and Se2, a coarser mesh of k-points may change the gradient by up to a quarter, or by 0.04 × 10²¹ V/m² where it is small.", "Where the asymmetry is near 1, Vzz's sign and axis say little."]}, "run_times": {"this_property": ["r²SCAN single point with electric field gradients, 2 runs (8 atoms): 23 s (960 k-points) and 38 s (1,920 k-points) on 16 vCPUs (AMD EPYC).", "r²SCAN single point (8 atoms, 420 k-points): 14 s on 16 vCPUs (AMD EPYC).", "Together these used 20 vCPU-minutes."]}}